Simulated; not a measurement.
{"formula": "InGaTe2", "space_group": "I4/mcm", "property": "shifts of the vibrations at Γ with pressure", "method": {"name": "harmonic modes at Γ, from force constants by displacements in r²SCAN+rVV10, in cells with 2% less and more volume, with the shape and atoms relaxed", "program": "The DFT code, with our own scripts for the modes and their slopes", "known_error": "In our only test on a metal, Sb, the slope was nearly twice the measured one, while in 14 insulators without moments, half of 62 measured slopes, all under 10 cm⁻¹ per GPa, were met within 0.4."}, "notes": ["A Grüneisen parameter is −d ln ν/d ln V, and a slope is that times the frequency over the bulk modulus, both at zero pressure and 0 K.", "A line whose frequency is imaginary or zero is given no shift.", "Under 50 cm⁻¹ neither a Grüneisen parameter nor a slope counts as a value, since a small error in the forces can change them much.", "In our tests, two codes' Grüneisen parameters differed by up to 0.15 for lines above 170 cm⁻¹, and mostly by up to 0.4 for those from 90 to 150, and none under 90 was compared. For a line near 90 cm⁻¹ that pressure softens fast, they were −5.9 and −4.4.", "A negative frequency is an imaginary one.", "The k-points can move a metal's low modes far: in our tests a denser mesh raised one by half in one metal, and made a large imaginary one real in another.", "The values leave out spin–orbit coupling."], "caution": "Some of these results are doubtful; see the notes after them.", "structure": {"cell": {"a": 8.41, "c": 6.743}, "sites": [["In", "4a", 0, 0, 0.25], ["Ga", "4b", 0, 0.5, 0.25], ["Te", "8h", 0.1717, 0.6717, 0]], "relaxed_in": "r²SCAN+rVV10", "starting_structure": "a calculated one from the Materials Project"}, "values": {"highest_mode_slope_cm-1_per_GPa": null, "highest_mode_gruneisen_parameter": null, "least_gruneisen_parameter_of_modes_from_50_cm-1": null, "modes": [{"frequency_cm-1": -49, "symmetry": "A2g", "allowed_in": "neither Raman nor infrared", "gruneisen_parameter": null, "slope_cm-1_per_GPa": null, "kinetic_energy_and_motion": "Te 55%, In 45%"}, {"frequency_cm-1": -34, "symmetry": "A2u", "allowed_in": "infrared", "gruneisen_parameter": null, "slope_cm-1_per_GPa": null, "kinetic_energy_and_motion": "In 74%, Te 21%"}, {"frequency_cm-1": 8, "symmetry": "Eg", "allowed_in": "Raman", "gruneisen_parameter": null, "slope_cm-1_per_GPa": null, "kinetic_energy_and_motion": "In 99%"}, {"frequency_cm-1": 41, "symmetry": "Eu", "allowed_in": "infrared", "gruneisen_parameter": null, "slope_cm-1_per_GPa": null, "kinetic_energy_and_motion": "In 66%, Te 26%"}, {"frequency_cm-1": 67, "symmetry": "Eg", "allowed_in": "Raman", "gruneisen_parameter": null, "slope_cm-1_per_GPa": null, "kinetic_energy_and_motion": "Te 67%, Ga 32%"}, {"frequency_cm-1": 80, "symmetry": "Eu", "allowed_in": "infrared", "gruneisen_parameter": null, "slope_cm-1_per_GPa": null, "kinetic_energy_and_motion": "Te 86%"}, {"frequency_cm-1": 82, "symmetry": "B1g", "allowed_in": "Raman", "gruneisen_parameter": null, "slope_cm-1_per_GPa": null, "kinetic_energy_and_motion": "Te 100%"}, {"frequency_cm-1": 85, "symmetry": "A2g", "allowed_in": "neither Raman nor infrared", "gruneisen_parameter": null, "slope_cm-1_per_GPa": null, "kinetic_energy_and_motion": "In 55%, Te 45%"}, {"frequency_cm-1": 106, "symmetry": "B2g", "allowed_in": "Raman", "gruneisen_parameter": null, "slope_cm-1_per_GPa": null, "kinetic_energy_and_motion": "Te 76%, Ga 24%"}, {"frequency_cm-1": 114, "symmetry": "B1u", "allowed_in": "neither Raman nor infrared", "gruneisen_parameter": null, "slope_cm-1_per_GPa": null, "kinetic_energy_and_motion": "Te 100%"}, {"frequency_cm-1": 136, "symmetry": "A1g", "allowed_in": "Raman", "gruneisen_parameter": null, "slope_cm-1_per_GPa": null, "kinetic_energy_and_motion": "Te 100%"}, {"frequency_cm-1": 168, "symmetry": "Eg", "allowed_in": "Raman", "gruneisen_parameter": null, "slope_cm-1_per_GPa": null, "kinetic_energy_and_motion": "Ga 67%, Te 33%; stretches Ga–Te"}, {"frequency_cm-1": 176, "symmetry": "A2u", "allowed_in": "infrared", "gruneisen_parameter": null, "slope_cm-1_per_GPa": null, "kinetic_energy_and_motion": "Ga 79%, Te 21%; stretches Ga–Te"}, {"frequency_cm-1": 196, "symmetry": "Eu", "allowed_in": "infrared", "gruneisen_parameter": null, "slope_cm-1_per_GPa": null, "kinetic_energy_and_motion": "Ga 69%, Te 31%; stretches Ga–Te"}, {"frequency_cm-1": 227, "symmetry": "B2g", "allowed_in": "Raman", "gruneisen_parameter": null, "slope_cm-1_per_GPa": null, "kinetic_energy_and_motion": "Ga 76%, Te 24%; stretches Ga–Te"}], "bulk_modulus_GPa": 27, "percent_change_of_axes_for_1_percent_of_volume": {"a": 0.41, "c": 0.19}}, "ground_state": {"method": "r²SCAN+rVV10", "program": "dft", "energy_above_hull_meV_per_atom": 79, "magnetic_order": "none"}, "notes_on_the_results": {"notes": ["The line at 8 cm⁻¹ would turn imaginary within the range of volume, so its slope holds only close to the relaxed crystal.", "If it's really a metal, free electrons largely hide the infrared lines.", "An imaginary frequency means that in r²SCAN+rVV10 the crystal would distort along that vibration. Moving the atoms along the vibration at 49i cm⁻¹ would lower the space group to I4/m.", "No shift counts as a value, since the structure is unstable as calculated.", "Its harmonic spectrum, by frozen waves, has a mode of 43i cm⁻¹ at Γ, so the crystal may distort at 0 K, and all of this is for the undistorted structure.", "The remaining notes are on the crystal's structure and ground state.", "The ground state's bands, in r²SCAN+rVV10, touch or overlap only slightly, and that functional can close a real gap."]}, "run_times": {"this_property": ["r²SCAN+rVV10 relaxation in a fixed cell, 5 runs (8 atoms, 360 k-points): from 6 s (1 step) to 11 s (3 steps) on 16 vCPUs (AMD EPYC), summing to 40 s.", "r²SCAN+rVV10 finite-difference Γ-point phonons with their ground state, 3 runs (8 atoms, 360 k-points): 2.4 to 2.8 min each on 16 vCPUs (AMD EPYC), summing to 7.9 min.", "Together these used 2.3 vCPU-hours."]}}